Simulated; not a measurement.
{"formula": "AgAu6Al2", "space_group": "C2/m", "property": "Mössbauer parameters", "of": {"nucleus": "197Au"}, "method": {"name": "r²SCAN", "program": "dft", "known_error": "Those of linear gold(I) were 11 to 38% too small, and those of square-planar gold(III) up to 1.9 mm/s off, most of all where the measured one is near zero."}, "notes": ["Spin–orbit coupling is left out, which can move the gradients at and beside Au. In our tests it moved some heavy elements' by next to nothing, and Bi's in Bi₂Se₃ by over half.", "The line was fitted to shifts from −1.47 to +2.45 mm/s, so one outside that range may be further off."], "structure": {"cell": {"a": 12.222, "b": 4.158, "c": 8.074, "beta": 123.96}, "sites": [["Ag", "2a", 0, 0, 0], ["Au", "4i", 0.0705, 0, 0.4099], ["Au", "4i", 0.2643, 0, 0.3408], ["Au", "4i", 0.4143, 0, 0.1456], ["Al", "4i", 0.1963, 0, 0.8108]], "relaxed_in": "r²SCAN", "starting_structure": "a calculated one from the Alexandria database"}, "values": {"sites": {"Au1": {"isomer_shift_mm_per_s": null, "quadrupole_splitting_mm_per_s": 1.16, "Vzz_1e21_V_per_m2": 10.0, "asymmetry": 0.76, "Vzz_axis": "along b"}, "Au2": {"isomer_shift_mm_per_s": null, "quadrupole_splitting_mm_per_s": -0.89, "Vzz_1e21_V_per_m2": -7.66, "asymmetry": 0.78, "Vzz_axis": "at 67° to its shortest bond (to Al)"}, "Au3": {"isomer_shift_mm_per_s": null, "quadrupole_splitting_mm_per_s": -1.23, "Vzz_1e21_V_per_m2": -11.6, "asymmetry": 0.06, "Vzz_axis": "along b"}}}, "ground_state": {"method": "r²SCAN", "program": "dft", "energy_above_hull_meV_per_atom": 85, "magnetic_order": "none"}, "notes_on_the_results": {"notes": ["The parameters are for atoms at rest. Velocities are for the γ ray of 77.3 keV. The splitting has the sign of eQVzz, for the ground level's tabulated quadrupole moment Q of +547 mb (Stone, IAEA, INDC(NDS)-0833, 2021). A site's number counts its element's sites in the structure's order.", "At Au1 the isomer shift comes out as +2.29 mm/s.", "At Au2 the isomer shift comes out as +2.95 mm/s.", "At Au3 the isomer shift comes out as +4.28 mm/s.", "By Löwdin's projections in the DFT code, Au1's d orbitals hold 9.70 electrons, and dxy + dx²−y² − (dxz + dyz)/2 − dz² is −0.06, with z along the axis of Vzz; Au2's d orbitals hold 9.72 electrons, and dxy + dx²−y² − (dxz + dyz)/2 − dz² is −0.03, with z along the axis of Vzz; Au3's d orbitals hold 9.67 electrons, and dxy + dx²−y² − (dxz + dyz)/2 − dz² is +0.03, with z along the axis of Vzz. These counts move charge from anions to cations, so they compare only between sites with like neighbours, and to about 0.03 electron. A positive imbalance makes Vzz more positive, but uneven p orbitals, which aren't counted, often outweigh it.", "The isomer shift is against a source in Pt, from the density at the nucleus by a straight line that is fitted to the measured shifts of 12 sites. It misses those by nearly a fifth of their range, so the shift isn't given as a value."]}, "run_times": {"this_property": ["r²SCAN single point with electric field gradients (9 atoms, 2,400 k-points): 69 s on 16 vCPUs (Intel Xeon).", "r²SCAN single point with electric field gradients on a coarser k-mesh as a check (9 atoms, 1,080 k-points): 58 s on 4 vCPUs (Intel Xeon).", "r²SCAN single point (9 atoms, 540 k-points): 26 s on 16 vCPUs (Intel Xeon).", "Together these used 29 vCPU-minutes."]}}